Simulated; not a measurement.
{"formula": "ZnInGaO4", "space_group": "R3m", "property": "point defect", "of": {"defect": "interstitial Li"}, "method": {"name": "HSE06 supercell at one k-point, with the atoms relaxed from where r²SCAN left them after a search in PBEsol, and corrected for its size, with r²SCAN's changes of energy in a larger supercell of 175 atoms", "program": "VASP 6.6.1, with our DFT code for the band gap and the permittivities, and pydefect 0.10.1 for the correction", "known_error": "This sort of defect wasn't checked systematically, but donors' levels deeper than 0.1 eV were 0.3 eV from measured ones on average, and anion vacancies' 0.5 eV; those tests had no larger supercell and no relaxation in the hybrid. This method failed a later check on impurities of many sorts, though it would have passed without the cases in Ge. It missed 11 of 52 measured levels, and we allowed at most a fifth. With each missed one put at a band edge, it was off by 17% of the gap on average, and a guess of mid-gap by 24%. That leaves out 54 more, which it hadn't settled or hadn't been run for. Of the 33 in hosts other than Ge it missed 2, and was off by 9%, against that guess's 24%."}, "notes": ["Charges from +1 to −1 were calculated, in a supercell of 63 atoms whose images lie 9.9 Å apart. There, at one mean-value k-point, away from Γ, VASP relaxed 20 defect structures with PBEsol, and then, with r²SCAN, the best at each charge that the defect held. A relaxation stops, often at its first step in the second functional, once it is predicted to gain under 4 meV more in the first or 8 meV in the second, and that gain is counted. One that runs out of steps may have up to 50 meV left. The size correction (after Kumagai and Oba) uses a static permittivity of 9.4 to 13.0 by axis.", "Only its likeliest places were calculated, so a lower one may have been missed. Only the nearest neighbours are listed, so longer bonds may be left out.", "The remaining notes are on the crystal's structure and ground state.", "The gap of an oxide of Zn, Cd, In or tetravalent Sn in r²SCAN is often half the real one."], "caution": "Some of these results are doubtful; see the notes after them.", "structure": {"cell": {"a": 3.311, "c": 25.764}, "sites": [["Zn", "3a", 0, 0, 0], ["In", "3a", 0, 0, 0.2157], ["Ga", "3a", 0, 0, 0.4316], ["O", "3a", 0, 0, 0.0977], ["O", "3a", 0, 0, 0.3553], ["O", "3a", 0, 0, 0.5074], ["O", "3a", 0, 0, 0.9235]], "relaxed_in": "r²SCAN", "starting_structure": "a calculated one from the Materials Project"}, "values": {"host_band_gap_eV": 3.04, "stable_charges": [1, 0], "transition_levels": [{"charges": "+1/0", "above_valence_band_eV": 3.01, "below_conduction_band_eV": 0.03, "kind": "shallow donor"}]}, "ground_state": {"method": "r²SCAN", "program": "our DFT code", "energy_above_hull_meV_per_atom": 22, "magnetic_order": "none"}, "notes_on_the_results": {"notes": ["VASP then relaxed the perfect cell and two of the defect's structures in HSE06, on the same lattice. The perfect cell's atoms moved by up to 0.02 Å, which gained 0.02 eV, and the defect's structures were given the same moves beforehand. The valence-band top is the perfect cell's highest level, moved by r²SCAN's step from its k-point to the true top. The gap of 3.04 eV is HSE06's by our DFT code on r²SCAN's structure, plus the 0.03 eV by which relaxing widened it at the cell's k-point.", "With r²SCAN, VASP also relaxed the states that are stable or nearly so in a larger supercell, of 175 atoms whose images lie 12.8 Å apart, and corrected them likewise. That changed their energies by −0.07 eV at +1. HSE06 wasn't run in that cell, and its energies at those charges are given the same changes.", "As the Fermi level rises through the gap, the defect's charge goes from +1 to 0. (+1/0) is shallow: no deeper state of its electron was found, and a hydrogen-like model with a calculated band mass of 0.23 free-electron masses binds it by roughly 0.029 eV. No negative state was found to be stable in the gap.", "Counting from the valence-band top, the study from r²SCAN's energies, in HSE06's gap of 3.01 eV on r²SCAN's structure, has (+1/0) shallow, about 0.029 eV from the conduction-band bottom by a hydrogen-like model.", "At a charge of +1, it has 3 O at 1.99 Å and 3 Zn at 2.39 Å.", "In HSE06 some of the charge is in a band at a charge of 0, so that state is left out.", "The defect's own relaxation in HSE06 gained 0.02 eV at +1.", "These further numbers aren't settled. A state at a charge of 0 isn't counted, since some of the charge is in a band. If it is counted, then by HSE06's own states, at +1 and 0, (+1/0) lies 0.66 eV inside the conduction band. The energy of so spread an electron depends on the cell. At its one k-point, the perfect crystal's lowest empty level lies 0.97 eV above the conduction-band bottom, and the electron gains up to 0.18 eV by exchange with itself.", "A shallow level's depth isn't the hybrid's own, since the model takes its mass and permittivity from the study in r²SCAN. HSE06 often makes so wide a gap too narrow, by a few tenths of an eV or, in the widest, by over 2 eV, so levels may lie further from one edge or both than is given, and one just inside the true gap may be missed.", "The functionals r²SCAN, HSE06 and DD-RSH-CAM agree that this defect can turn positive (a donor level), and that it is stable at a charge of +1 and 0. A level counts here however deep it is, and needn't dope the crystal. The one level that can be compared is (+1/0): r²SCAN, HSE06 and DD-RSH-CAM make it shallow by the same hydrogen-like model, and differ by under 1% of the gap. These results aren't independent: each hybrid starts from r²SCAN's structures and spins and tries no other charge, and r²SCAN takes HSE06's band edges.", "Across a series of dopants between the atoms in this crystal, r²SCAN, HSE06 and DD-RSH-CAM agree on the trend of the levels that all three give as values. Among 9 dopants, 10 pairs of those levels have the same charges and lie at least 5% of the gap apart in some functional, and all three put 10 of these pairs in the same order. That leaves out any level that one of them doesn't settle, on which they may agree less. On whether a dopant can turn positive, negative, both or neither anywhere in the gap, they agree for 8 of the 9 whose stable charges all three give."]}, "run_times": {"this_property": ["Our DFT code, r²SCAN single point (7 atoms, 121 k-points): 4 s on 4 vCPUs (AMD EPYC).", "Our DFT code, HSE06 single point with band energies (7 atoms, 121 k-points, bands at 3 k-points): 31 s on 16 vCPUs (AMD EPYC).", "Our DFT code, r²SCAN single point with band energies (7 atoms, 432 k-points, bands at 4 k-points): 5 s on 4 vCPUs (AMD EPYC).", "Our DFT code, r²SCAN DFPT Γ-point phonons, permittivity and Born charges with their ground state (7 atoms, 256 k-points, further k-points of its own for the field's response): 15 s on 16 vCPUs (AMD EPYC).", "pydefect, finite-size charge corrections, 22 runs: 2 to 3 s each on 4 vCPUs (AMD EPYC), summing to 62 s.", "Its runs, timed or not, include those on the perfect crystal, and the semilocal search for the defect's structures."]}}